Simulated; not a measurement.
{"material": "amorphous SiO₂/largely crystalline HfO₂ with an oxide layer of 75% Mg and 25% La", "family": "dipole layers between amorphous silica and largely crystalline hafnia", "design": {"dopant": "La", "codopant": "Mg", "share": 75}, "added_cations_1e14_per_cm2": {"La": 1.81, "Mg": 5.44}, "method": "Learned potentials made this structure. NEP89 quenched the two films, and PET-MAD relaxed them, and then, with every mass set to 25 u, melted the middle of the stack at 5000 K, held it at 3200 K for 4.5 ps, cooled it to 1400 K in 9 ps and then to 100 K, and relaxed it. r²SCAN at 500 eV (PAW, Γ point, dipole correction) then relaxed it for up to 12 steps, towards 0.12 eV/Å. Atoms tagged 0 stayed where the potentials put them, and those tagged 2 moved as one body. The undoped stacks' and crystalline oxides' values were calculated beforehand in the DFT code, with the same PAW files. A threshold shift is the vacuum step of a blank, which is the same stack with a layer of HfO₂, less this stack's.", "check_against_measurements": "This method missed its check: for six elements, differences between mean shifts were 0.32 V off, where 0.25 was allowed and predicting no change gives 0.44. That supports a large change's direction, and not its size. The other quantities are unchecked.", "limits": "There is no silicon channel, gate metal or fixed charge, and the layer was put at the interface by hand. The potentials have no explicit long-range electrostatics. PET-MAD's energies favour large dipoles more than r²SCAN's do, so it probably exaggerates differences between layers. The slab's free faces can set its gap. The melt's height is fixed by an assumed volume for each oxide, which the added thickness mostly repeats.", "note": "This is one small glass. Its step scatters from glass to glass by 0.6 to 1.2 V, depending on the layer, so only the mean of many is a prediction. A state's shares are as the DFT code divides it among the atoms, and another division would give other shares.", "zero_of_the_shifts": "The blank only adds HfO₂ to HfO₂, which should shift nothing, yet its vacuum step lies 0.26 ± 0.05 V from that of the stack with no layer, for an unknown cause. So the zero of these shifts is unsure by about that much, and those from the blank were mostly more negative than the measured ones.", "threshold_shift_of_all_cells_V": {"mean": -0.414, "standard_error": 0.083, "cells": 127, "mean_from_the_stack_with_no_layer": -0.152}, "r2SCAN": {"vacuum_step_hafnia_less_silica_eV": -1.504, "slab_gap_eV": 4.062, "highest_filled_state_shares": {"O": 0.95, "Si": 0.03, "Hf": 0.0, "Mg": 0.01, "La": 0.0}, "lowest_empty_state_shares": {"O": 0.4, "Si": 0.0, "Hf": 0.6, "Mg": 0.0, "La": 0.0}, "threshold_shift_V": -0.113, "largest_force_left_eV_per_angstrom": 0.089, "dopants": {"La": {"effective_coordination_number": 5.41, "oxygen_bond_angstrom": 2.415, "share_of_its_oxygens_on_Si": 0.58, "share_of_its_oxygens_on_Hf": 0.67}, "Mg": {"effective_coordination_number": 4.22, "oxygen_bond_angstrom": 2.002, "share_of_its_oxygens_on_Si": 0.52, "share_of_its_oxygens_on_Hf": 0.52}}, "Si_O_Si_bridges": 41, "oxygens_on_one_Si": 14, "O_O_bonds": 0}, "structure_from_the_learned_potentials": {"cell_angstrom": [10.5, 10.5, 28.0], "elements": "O O O O Si O Si O O O O O Si O O Si Si Si O Si Si O O O Si O Si O O Si O O O Si O O O O O Si Si O O Si O O O O O Si Si O O O O O O Si Si O Si O O O Si Si O O Si O O Si O O Hf Hf O O O O O O O O O Hf Hf O Hf O Hf Hf Hf Hf O O Hf O Hf O O O O O O O O Hf Hf O Hf Hf Hf O O O Hf O O O O O O Hf O Hf O O O O O O Hf Hf O O O Hf O O O O Hf Hf O O Mg La Mg La O Mg O O O O Mg O Mg O Mg", "tags": "10110000110111101011100100001110110111110001000101110100000011100101001011211212112221121211122221221211121222221122222121121111121221211112221211111111111111111", "positions_angstrom": [[6.98, 9.925, 14.263], [8.443, 6.073, 7.642], [6.229, 5.047, 12.032], [5.684, 10.161, 11.863], [9.724, 2.888, 8.123], [2.887, 0.908, 7.827], [4.263, 3.494, 6.795], [10.034, 6.24, 5.632], [0.852, 9.064, 9.907], [1.422, 8.116, 12.248], [4.219, 4.968, 6.128], [0.995, 4.271, 11.653], [3.391, 1.86, 9.086], [3.475, 3.441, 12.136], [5.502, 6.786, 14.089], [7.697, 0.242, 5.653], [1.39, 8.516, 13.807], [8.454, 5.959, 6.008], [6.85, 1.87, 10.917], [6.112, 5.331, 13.715], [6.651, 6.321, 10.971], [3.634, 6.554, 7.99], [2.22, 6.694, 5.826], [10.438, 8.11, 14.429], [1.938, 1.7, 6.741], [7.77, 4.581, 5.418], [6.352, 8.117, 5.912], [4.83, 7.526, 5.768], [7.566, 3.897, 9.391], [5.934, 0.499, 10.523], [6.935, 7.569, 11.891], [3.028, 2.708, 6.039], [8.907, 8.83, 8.845], [8.565, 5.178, 8.992], [8.655, 2.882, 6.935], [9.179, 1.93, 9.362], [5.388, 6.388, 9.947], [5.188, 4.069, 14.102], [2.275, 2.508, 10.082], [8.175, 2.718, 10.376], [7.491, 9.409, 8.296], [9.236, 10.458, 5.209], [0.541, 7.594, 7.726], [2.108, 8.89, 10.949], [6.641, 9.567, 5.18], [3.904, 3.24, 8.387], [10.012, 4.357, 8.758], [6.67, 10.001, 9.538], [6.643, 8.289, 7.495], [3.785, 6.501, 9.607], [10.403, 3.363, 12.52], [5.499, 1.526, 13.582], [7.672, 0.173, 7.287], [8.121, 6.132, 10.219], [0.144, 10.117, 7.494], [0.609, 8.67, 5.325], [5.844, 3.1, 6.624], [0.024, 8.908, 8.574], [0.727, 7.261, 6.126], [7.322, 1.73, 5.1], [2.426, 3.888, 10.971], [2.665, 10.285, 11.413], [2.991, 5.202, 10.198], [1.306, 0.767, 5.569], [0.179, 10.134, 5.864], [5.577, 10.425, 13.458], [0.671, 2.4, 7.542], [10.159, 4.178, 13.933], [3.73, 6.478, 6.392], [7.495, 7.1, 5.366], [4.615, 1.167, 9.886], [7.357, 3.101, 6.007], [7.789, 2.149, 18.702], [2.89, 0.946, 17.833], [7.368, 7.121, 22.472], [1.261, 0.115, 18.67], [2.982, 1.877, 14.69], [8.515, 1.871, 22.899], [3.907, 9.172, 16.735], [8.842, 3.622, 21.086], [8.929, 0.023, 16.848], [10.027, 9.249, 19.176], [3.265, 5.368, 22.897], [0.868, 3.618, 20.894], [0.828, 8.87, 22.852], [2.878, 0.248, 15.813], [0.042, 3.681, 18.508], [8.517, 8.869, 22.9], [6.256, 3.427, 18.758], [6.116, 3.623, 20.887], [4.712, 0.05, 18.302], [4.247, 7.757, 15.376], [1.179, 7.422, 18.872], [7.368, 3.621, 22.473], [3.271, 8.875, 22.896], [6.075, 8.872, 22.841], [4.707, 8.873, 21.366], [0.054, 7.29, 17.224], [9.959, 8.872, 21.377], [3.27, 1.872, 22.895], [5.113, 3.566, 17.101], [3.587, 3.621, 21.078], [1.084, 10.098, 16.741], [2.243, 9.013, 19.169], [2.45, 6.385, 17.934], [3.591, 7.122, 21.086], [7.6, 5.288, 14.304], [4.707, 1.873, 21.366], [7.37, 0.12, 22.473], [0.826, 1.873, 22.854], [9.958, 1.872, 21.378], [2.12, 3.62, 22.476], [8.438, 0.236, 18.798], [7.413, 2.343, 15.565], [8.84, 7.124, 21.081], [6.07, 5.372, 22.844], [2.12, 7.121, 22.477], [6.117, 7.12, 20.885], [0.869, 7.124, 20.892], [4.759, 5.226, 19.238], [3.59, 0.124, 21.079], [10.282, 1.669, 19.11], [6.702, 10.296, 17.948], [2.125, 0.121, 22.478], [1.752, 10.029, 14.169], [5.803, 7.006, 18.722], [7.196, 5.209, 18.298], [2.399, 7.496, 14.645], [4.979, 1.842, 19.279], [0.823, 5.376, 22.845], [1.823, 3.756, 17.894], [8.513, 5.374, 22.896], [4.704, 5.371, 21.368], [3.547, 4.809, 17.431], [6.074, 1.874, 22.84], [4.904, 8.75, 19.257], [10.122, 5.539, 19.223], [8.672, 6.431, 17.679], [7.608, 7.784, 18.592], [8.843, 0.121, 21.087], [0.869, 0.12, 20.897], [6.118, 0.12, 20.887], [7.142, 0.49, 16.009], [9.954, 5.374, 21.372], [3.177, 7.849, 10.269], [9.639, 4.445, 16.826], [5.362, 2.584, 15.385], [0.781, 5.768, 15.453], [3.201, 3.675, 14.053], [8.074, 7.737, 13.796], [2.856, 4.888, 15.516], [2.106, 0.969, 12.838], [5.123, 0.843, 16.335], [4.43, 9.553, 14.215], [4.914, 6.598, 16.902], [8.951, 3.305, 11.67], [5.432, 3.041, 12.288], [0.482, 1.925, 12.751], [8.602, 3.818, 15.153], [8.342, 7.456, 16.011], [10.026, 8.951, 16.287]]}, "structure_after_r2SCAN": {"cell_angstrom": [10.5, 10.5, 28.0], "elements": "O O O O Si O Si O O O O O Si O O Si Si Si O Si Si O O O Si O Si O O Si O O O Si O O O O O Si Si O O Si O O O O O Si Si O O O O O O Si Si O Si O O O Si Si O O Si O O Si O O Hf Hf O O O O O O O O O Hf Hf O Hf O Hf Hf Hf Hf O O Hf O Hf O O O O O O O O Hf Hf O Hf Hf Hf O O O Hf O O O O O O Hf O Hf O O O O O O Hf Hf O O O Hf O O O O Hf Hf O O Mg La Mg La O Mg O O O O Mg O Mg O Mg", "tags": "10110000110111101011100100001110110111110001000101110100000011100101001011211212112221121211122221221211121222221122222121121111121221211112221211111111111111111", "positions_angstrom": [[6.966, 9.966, 14.23], [8.443, 6.073, 7.642], [6.211, 5.075, 11.98], [5.678, 10.162, 11.832], [9.724, 2.888, 8.123], [2.887, 0.908, 7.827], [4.263, 3.494, 6.795], [10.034, 6.24, 5.632], [0.842, 9.055, 9.911], [1.487, 8.138, 12.226], [4.219, 4.968, 6.128], [0.966, 4.316, 11.577], [3.381, 1.864, 9.084], [3.446, 3.457, 12.089], [5.481, 6.814, 14.046], [7.697, 0.242, 5.653], [1.393, 8.567, 13.77], [8.454, 5.959, 6.008], [6.863, 1.867, 10.895], [6.1, 5.371, 13.655], [6.644, 6.339, 10.932], [3.634, 6.554, 7.99], [2.22, 6.694, 5.826], [10.429, 8.172, 14.368], [1.938, 1.7, 6.741], [7.77, 4.581, 5.418], [6.352, 8.117, 5.912], [4.83, 7.526, 5.768], [7.566, 3.892, 9.371], [5.935, 0.51, 10.504], [6.916, 7.598, 11.841], [3.028, 2.708, 6.039], [8.906, 8.828, 8.844], [8.565, 5.173, 8.984], [8.655, 2.882, 6.935], [9.19, 1.936, 9.366], [5.393, 6.405, 9.904], [5.184, 4.102, 14.033], [2.253, 2.532, 10.047], [8.18, 2.727, 10.37], [7.491, 9.409, 8.296], [9.236, 10.458, 5.209], [0.541, 7.594, 7.726], [2.129, 8.921, 10.921], [6.641, 9.567, 5.18], [3.904, 3.24, 8.387], [10.012, 4.357, 8.758], [6.658, 10.002, 9.524], [6.643, 8.289, 7.495], [3.791, 6.527, 9.595], [10.404, 3.416, 12.483], [5.475, 1.549, 13.524], [7.672, 0.173, 7.287], [8.12, 6.129, 10.203], [0.144, 10.117, 7.494], [0.609, 8.67, 5.325], [5.844, 3.1, 6.624], [0.024, 8.908, 8.574], [0.727, 7.261, 6.126], [7.322, 1.73, 5.1], [2.403, 3.92, 10.927], [2.66, 10.34, 11.343], [2.989, 5.237, 10.184], [1.306, 0.767, 5.569], [0.179, 10.134, 5.864], [5.566, 10.45, 13.418], [0.671, 2.4, 7.542], [10.198, 4.242, 13.895], [3.73, 6.478, 6.392], [7.495, 7.1, 5.366], [4.622, 1.201, 9.88], [7.357, 3.101, 6.007], [7.776, 2.214, 18.639], [2.878, 1.028, 17.763], [7.366, 7.199, 22.4], [1.253, 0.196, 18.598], [2.972, 1.958, 14.65], [8.513, 1.95, 22.828], [3.895, 9.243, 16.67], [8.84, 3.701, 21.015], [8.917, 0.094, 16.792], [10.03, 9.319, 19.115], [3.263, 5.446, 22.826], [0.866, 3.697, 20.822], [0.826, 8.949, 22.781], [2.858, 0.316, 15.751], [0.034, 3.76, 18.435], [8.515, 8.948, 22.828], [6.248, 3.492, 18.691], [6.114, 3.702, 20.816], [4.703, 0.116, 18.228], [4.236, 7.808, 15.325], [1.167, 7.507, 18.797], [7.366, 3.7, 22.402], [3.269, 8.953, 22.824], [6.073, 8.951, 22.769], [4.705, 8.952, 21.295], [0.012, 7.385, 17.171], [9.957, 8.95, 21.306], [3.268, 1.95, 22.824], [5.112, 3.643, 17.027], [3.585, 3.7, 21.007], [1.059, 10.172, 16.675], [2.235, 9.092, 19.085], [2.395, 6.486, 17.768], [3.589, 7.2, 21.015], [7.594, 5.332, 14.225], [4.705, 1.952, 21.295], [7.368, 0.198, 22.401], [0.824, 1.951, 22.783], [9.956, 1.951, 21.307], [2.118, 3.698, 22.405], [8.426, 0.296, 18.735], [7.41, 2.404, 15.495], [8.838, 7.203, 21.01], [6.068, 5.451, 22.772], [2.118, 7.2, 22.406], [6.115, 7.198, 20.814], [0.867, 7.203, 20.821], [4.726, 5.309, 19.172], [3.588, 0.202, 21.008], [10.288, 1.752, 19.04], [6.692, 10.37, 17.894], [2.123, 0.199, 22.407], [1.75, 10.09, 14.102], [5.815, 7.085, 18.673], [7.179, 5.288, 18.286], [2.381, 7.569, 14.64], [4.965, 1.919, 19.21], [0.821, 5.454, 22.773], [1.789, 3.886, 17.768], [8.511, 5.452, 22.825], [4.702, 5.449, 21.297], [3.575, 4.921, 17.356], [6.072, 1.953, 22.768], [4.905, 8.82, 19.19], [10.128, 5.616, 19.157], [8.651, 6.495, 17.609], [7.615, 7.872, 18.523], [8.841, 0.2, 21.016], [0.867, 0.199, 20.826], [6.116, 0.199, 20.815], [7.135, 0.561, 15.953], [9.952, 5.453, 21.301], [3.202, 7.888, 10.24], [9.598, 4.524, 16.774], [5.35, 2.632, 15.327], [0.812, 5.822, 15.48], [3.195, 3.751, 14.0], [8.079, 7.779, 13.726], [2.923, 5.009, 15.435], [2.122, 1.032, 12.778], [5.121, 0.904, 16.275], [4.415, 9.579, 14.16], [4.919, 6.668, 16.866], [8.936, 3.337, 11.664], [5.407, 3.066, 12.239], [0.493, 1.978, 12.707], [8.606, 3.881, 15.079], [8.307, 7.503, 15.942], [10.006, 9.031, 16.207]]}, "run_times": ["melt and quench of 2 cells with the learned potential PET-MAD, 64 runs (161 atoms): 1,964 to 5,217 s each on 4 vCPUs (AMD EPYC, Intel Xeon).", "r²SCAN relaxation, 127 runs (161 atoms): 102 to 968 s each on 16 vCPUs (AMD EPYC, Intel Xeon).", "HSE06 single point, 4 runs (161 atoms): 380 to 702 s each on 16 vCPUs (AMD EPYC, Intel Xeon)."]}